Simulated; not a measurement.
{"formula": "Ti19Se20", "space_group": "P1", "property": "relaxed structure and formation energy", "method": {"name": "r²SCAN", "program": "dft", "known_error": "On compounds other than oxides and halides in our tests, it missed measured formation enthalpies by 0.06 eV per atom and volumes by 1.6% on average. Its competing phases and elements may have used any of our builds. Put on one zero, their energies agreed within 0.13 meV per atom in nine of ten, but about one magnetic run in fifty ended in another state."}, "notes": ["DFT took every step of the relaxation. No distortion of lower symmetry was looked for, except any that an order of spins or orbitals brings, so the crystal may be unstable against one.", "The hull is built from a list of measured and predicted phases of these elements, in the same method. Most of those were relaxed by a learned potential and then loosely by DFT, which in a few left the potential's cell as it was.", "In our tests the cohesive energies of 22 transition metals missed by 0.4 eV per atom on average, and a compound carries its elements' errors in proportion.", "The states at the Fermi level are averaged over about 0.1 eV.", "A label such as Ti1 counts that element's sites, in the structure's order.", "The formation energy is relative to ω-Ti (lower in r²SCAN than its usual form) and trigonal Se.", "Without a U, r²SCAN can turn an insulating sulfide or selenide with moments into a metal, as r²SCAN did GaV₄S₈ in our tests, though most such metals had no gap in HSE06 either.", "r²SCAN can give a metal moments that are too large, or that the real one lacks, and can choose the wrong order."], "caution": "Some of these results are doubtful; see the notes after them.", "structure": {"cell": {"a": 7.201, "b": 9.563, "c": 11.421, "alpha": 94.93, "beta": 99.63, "gamma": 111.46}, "sites": [["Ti", "1a", 0, 0, 0], ["Ti", "1a", 0.0069, 0.3738, 0.6143], ["Ti", "1a", 0.0692, 0.8874, 0.5888], ["Ti", "1a", 0.1255, 0.2919, 0.2165], ["Ti", "1a", 0.1959, 0.8077, 0.1977], ["Ti", "1a", 0.2266, 0.175, 0.812], ["Ti", "1a", 0.3008, 0.697, 0.7906], ["Ti", "1a", 0.3117, 0.0939, 0.4088], ["Ti", "1a", 0.3769, 0.6124, 0.3901], ["Ti", "1a", 0.4104, 0.9786, 0.0117], ["Ti", "1a", 0.4851, 0.4973, 0.998], ["Ti", "1a", 0.534, 0.8657, 0.6244], ["Ti", "1a", 0.5957, 0.3833, 0.6093], ["Ti", "1a", 0.6083, 0.7862, 0.2087], ["Ti", "1a", 0.692, 0.3073, 0.1948], ["Ti", "1a", 0.714, 0.6932, 0.8044], ["Ti", "1a", 0.7802, 0.2096, 0.7888], ["Ti", "1a", 0.8989, 0.1028, 0.3941], ["Ti", "1a", 0.9179, 0.483, 0.0197], ["Se", "1a", 0.0304, 0.5272, 0.2472], ["Se", "1a", 0.0943, 0.2878, 0.9778], ["Se", "1a", 0.1104, 0.8878, 0.825], ["Se", "1a", 0.1753, 0.6574, 0.5596], ["Se", "1a", 0.2367, 0.3337, 0.454], ["Se", "1a", 0.304, 0.098, 0.1822], ["Se", "1a", 0.3052, 0.6907, 0.0246], ["Se", "1a", 0.3799, 0.4555, 0.762], ["Se", "1a", 0.4218, 0.1053, 0.6417], ["Se", "1a", 0.5039, 0.9008, 0.3864], ["Se", "1a", 0.5148, 0.4989, 0.2302], ["Se", "1a", 0.577, 0.2599, 0.9618], ["Se", "1a", 0.6353, 0.9317, 0.8538], ["Se", "1a", 0.6947, 0.6717, 0.5704], ["Se", "1a", 0.713, 0.295, 0.4277], ["Se", "1a", 0.7781, 0.0637, 0.1604], ["Se", "1a", 0.8289, 0.7231, 0.0453], ["Se", "1a", 0.905, 0.4983, 0.7863], ["Se", "1a", 0.9108, 0.0896, 0.6291], ["Se", "1a", 0.9751, 0.8592, 0.3578]], "relaxed_in": "r²SCAN", "before_relaxation": {"source": "a calculated one from the Materials Project", "space_group": "P-1", "cell": {"a": 6.919, "b": 9.633, "c": 11.325, "alpha": 91.53, "beta": 98.8, "gamma": 111.02}, "sites": [["Ti", "1a", 0, 0, 0], ["Ti", "1c", 0, 0.5, 0], ["Ti", "1d", 0.5, 0, 0], ["Ti", "2i", 0.0985, 0.3968, 0.6078], ["Ti", "2i", 0.0985, 0.8975, 0.6056], ["Ti", "2i", 0.1906, 0.287, 0.2086], ["Ti", "2i", 0.1925, 0.7815, 0.2033], ["Ti", "2i", 0.2989, 0.7123, 0.7916], ["Ti", "2i", 0.3081, 0.2134, 0.8023], ["Ti", "2i", 0.3982, 0.1023, 0.3951], ["Ti", "2i", 0.3984, 0.6043, 0.3918], ["Se", "2i", 0.0356, 0.3853, 0.3709], ["Se", "2i", 0.061, 0.0053, 0.2321], ["Se", "2i", 0.1334, 0.7842, 0.9648], ["Se", "2i", 0.1793, 0.4279, 0.8385], ["Se", "2i", 0.2325, 0.1823, 0.5667], ["Se", "2i", 0.2677, 0.8185, 0.4353], ["Se", "2i", 0.332, 0.5714, 0.1612], ["Se", "2i", 0.368, 0.2179, 0.036], ["Se", "2i", 0.4396, 0.9937, 0.7674], ["Se", "2i", 0.4654, 0.6158, 0.6295]]}}, "values": {"formation_energy_eV_per_atom": -1.279, "energy_above_hull_meV_per_atom": 17, "cohesive_energy_eV_per_atom": 4.86, "band_gap_eV": 0.0, "states_at_fermi_level_per_eV_per_atom": 0.39, "unenhanced_sommerfeld_coefficient_mJ_per_K2_per_mol_of_atoms": 0.92, "density_g_per_cm3": 5.8, "volume_Å3_per_atom": 18.26, "magnetic_order": "antiferromagnetic", "kind_of_order_is_decided_in_this_method": false, "net_moment_μB_per_formula_unit": 0.0, "dimensions_of_bonding": 3, "is_polar": true, "nearest_neighbours_Å": {"Ti–Se": 2.5}, "neighbours": {"Ti1, Ti6, Ti8, Ti12, Ti14, Ti16 and Ti17": "6 Se at 2.56 to 2.81 Å and 5 Ti at 2.94 to 3.47 Å [TiSe₆ octahedron, angles 78 to 110°]", "Ti2, Ti7, Ti13, Ti15 and Ti18": "6 Se at 2.50 to 2.78 Å and 4 Ti at 2.94 to 3.48 Å [TiSe₆ octahedron, angles 77 to 110°]", "Ti3": "6 Se at 2.56 to 2.69 Å and 3 Ti (1 at 3.25, 1 at 3.30 and 1 at 3.39 Å) [TiSe₆ octahedron, angles 84 to 103°]", "Ti4, Ti5, Ti10 and Ti11": "6 Se at 2.54 to 2.75 Å and 6 Ti at 3.02 to 3.55 Å [TiSe₆ octahedron, angles 79 to 108°]", "Ti9": "6 Se at 2.55 to 2.70 Å and 4 Ti at 3.09 to 3.40 Å [TiSe₆ octahedron, angles 79 to 107°]", "Ti19": "6 Se at 2.53 to 2.76 Å and 5 Ti at 3.02 to 3.49 Å [TiSe₆ octahedron, angles 78 to 108°]", "Se1": "5 Ti at 2.50 to 2.66 Å", "Se2, Se5, Se8, Se10, Se16 and Se17": "6 Ti at 2.55 to 2.81 Å", "Se3, Se6, Se7, Se9, Se12, Se13, Se18 and Se19": "6 Ti at 2.53 to 2.78 Å", "Se4, Se11, Se14, Se15 and Se20": "5 Ti at 2.56 to 2.78 Å"}, "lowest_mixture_of_other_formulas": [{"formula": "TiSe", "space_group": "P-6m2", "share_of_atoms": 0.821, "formation_energy_eV_per_atom": -1.281, "structure_is_by_analogy": true}, {"formula": "Ti3Se4", "space_group": "P6_3/m", "share_of_atoms": 0.179, "formation_energy_eV_per_atom": -1.366, "structure_is_from": "the Materials Project"}], "energy_above_that_mixture_meV_per_atom": 17}, "notes_on_the_results": {"notes": ["The crystal's relaxation began in space group P-1 with 39 atoms in the primitive cell, and didn't keep that symmetry.", "Through its 6 Se, each Ti shares faces with 1 to 2 Ti, edges with 4 to 6 Ti, and corners with 10 to 12 Ti (Ti–Se–Ti 123 to 144°).", "Started from a learned potential's guess instead, DFT relaxes the crystal into another form, which isn't clearly lower.", "No other structure of this formula was found to lie lower.", "The magnetic order is undecided, since the lowest states are too close to rank with confidence.", "Against the structure on which the magnetic orders were first compared, the lowest one's relaxation shifts atoms by up to 0.36 Å."]}, "run_times": {"relaxation_and_ground_state": ["The learned potential PET-MAD, first guess at the structure, which DFT may not use (39 atoms): 23 s on 4 vCPUs (Intel Xeon).", "r²SCAN single point (39 atoms, 18 k-points, spin-polarised): 89 s on one H100 GPU.", "r²SCAN single point (39 atoms, 12 k-points, spin-polarised): 15 min on 16 vCPUs (Intel Xeon).", "r²SCAN single point, 3 runs (39 atoms, spin-polarised, light settings): from 23 min to 29 min (both of those: 60 k-points) on 32 vCPUs (Intel Xeon), summing to 78 min.", "r²SCAN relaxation, 10 runs (spin-polarised): from 2.2 min (78 atoms, 32 k-points, 5 steps) to 3.5 h (78 atoms, 36 k-points, 30 steps) on 16 vCPUs, summing to 5.9 h.", "r²SCAN relaxation, 3 runs (39 atoms, spin-polarised): from 9 s (24 k-points, 7 steps) to 16 s (72 k-points, 9 steps) on one H100 GPU, summing to 37 s.", "r²SCAN single point, with its SCF unconverged (39 atoms, 12 k-points, spin-polarised): 6.2 min on 4 vCPUs (AMD EPYC 9R45).", "r²SCAN single point, with its SCF unconverged, 3 runs (39 atoms, spin-polarised, light settings): from 19 min (60 k-points) to 24 min (64 k-points) on 16 vCPUs (Intel Xeon), summing to 63 min.", "r²SCAN single point, 2 runs (39 atoms, 60 k-points, light settings): 67 to 87 s each on 4 vCPUs.", "r²SCAN single point, 146 runs (spin-polarised): from 33 s (39 atoms, 60 k-points, light settings) to 17 min (78 atoms, 32 k-points, light settings) on 16 vCPUs, summing to 7.7 h.", "r²SCAN single point, 47 runs (spin-polarised): from 5 s to 21 s (both of those: 39 atoms, 60 k-points, light settings) on one H100 GPU, summing to 6.6 min.", "r²SCAN single point with band energies (78 atoms, 72 k-points, bands at 116 k-points, spin-polarised): 21 min on 16 vCPUs (AMD EPYC).", "Together these used 285 vCPU-hours and 8.7 min of an H100."]}}